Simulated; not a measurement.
{"material": "rutile TiO₂ with 2 Al for Ti and 1 O vacancy in 8 formula units, in the lowest arrangement found, as a (110) film at 0% biaxial strain", "wanted": "its permittivity, soft modes and gap, as a capacitor's dielectric", "series": ["rutile TiO₂ with n times 2 Al for Ti and 1 O vacancy, in the lowest arrangement found, as a (110) film at 0% biaxial strain: the share changes", "rutile TiO₂ with 2 Al for Ti and 1 O vacancy in 8 formula units, in the lowest arrangement found, as a (110) film under biaxial strain: the strain changes", "rutile TiO₂ with 2 Al for Ti and 1 O vacancy in 8 formula units, in the lowest arrangement found, as a (hkl) film at 0% biaxial strain: the film's plane changes", "rutile TiO₂ with 2 M for Ti and 1 O vacancy in 8 formula units, in the lowest arrangement found, as a (110) film at 0% biaxial strain: M changes"], "method": "Plane-wave PAW DFT in VASP 6.6.1 (a patched build, r10), at 0 K and without spin, in a neutral periodic cell, Ti₆Al₂O₁₅. It has a cutoff of 600 eV, mostly the GW potentials, a correction for Pulay stress, and 16 k-points, moved a quarter of a step off Γ. The learned potential PET-MAD relaxed all 16 distinct arrangements of the added and missing atoms, and the film keeps the stress-free cell's. It then searched for distortions from 33 shaken starts, and PBEsol relaxed its lowest 2 minima and went on from the lowest. The arrangements had two searches, of which the second and longer favoured symmetric ones, and replaced the first only if PBEsol put it 3 meV per formula unit lower. As the cell repeats, its added Al atoms form endless sheets of sites under 4.7 Å apart. Each functional relaxed the atoms and the lattice itself, and went on downhill wherever a vibration at Γ was unstable, alone or with a strain, whose stiffness was taken from the learned potential. So only distortions with this cell's period were tried. The film is a bulk cell with no surfaces, which can stretch and shear out of its plane. Its strain is counted from the stress-free cell's lattice in the same functional, with the shear that its dopants' order gives it, and is positive in tension. Force constants are by central differences: along all 66 directions in PBEsol, and along the soft and polar ones (8 in r²SCAN+rVV10 and 9 in the LDA) in the others, with PBEsol's between the rest. Optical permittivities and Born charges are by perturbation theory, which VASP doesn't have for meta-GGAs. So each permittivity that is labelled r²SCAN+rVV10 has that functional's structure and forces, but PBEsol's optical part and Born charges on that structure. For fields of 1 MV/cm, the atoms are relaxed at fixed strain under the field's forces on their zero-field Born charges, with the symmetry that the field leaves. Gaps are on a finer mesh through Γ. A hybrid's is for the r²SCAN+rVV10 structure, as PBEsol's gap there plus the hybrid's change from it on a coarse mesh. The dielectric-dependent hybrid is PBE0 with its share of exact exchange set to 1 over PBEsol's mean optical permittivity there.", "definitions": "Permittivities are relative and at fixed strain, for one domain with classical ions at 0 K, and have no part from moving walls, hopping defects or carriers. a, b and c are the conventional axes of the ideal rutile structure, as this cell deforms them. Where it shears them, values along a, b and c are along the three perpendicular directions that lie nearest to them. A mean is a third of the trace. A numerical range is for every force constant being 0.1 eV/Å² stiffer or softer, and a permittivity is given as over a value where a direction that carries a dipole is too flat to resolve. The permittivity between two fields is the change in electric displacement over the change in field, each applied to the relaxed cell. An axis's soft mode is the lowest transverse vibration that gives at least a tenth of the ions' permittivity along it, or else the one that gives most. Where several give about a tenth, a slight change in the forces can change which that is. Even with no strain, a film's plane can split equal vibrations, and so their share. A negative frequency is an imaginary one. A polar distortion is one that allows a polarisation which the ions on their ideal sites wouldn't, and may be only a dopant's off-centring. Shifts are from the nearest ideal sites, less the anions' mean shift. Their polarisation has no part from the electrons, and includes that of the atoms that move around a dopant or vacancy, which isn't ferroelectricity. Space groups hold within 0.012 Å, and coordinations are Hoppe's effective ones. A cell's framework is the bonds of the cations on Ti's sites, up to 1.3 times each one's mean length. The cell counts as its phase while it keeps most of the ideal framework's bonds, gains few others, and keeps roughly its shape, so it may be tilted, distorted, or rebuilt around a dopant.", "known_errors": ["Against measurements, where the first method is judged by marks that were set beforehand. In these checks alone, a cell with any polar distortion counts as having a 1/ε of 0, since none of the measured crystals is ferroelectric.", "1/ε of rutile, anatase, SnO₂ and GeO₂ at room temperature, in r²SCAN+rVV10, PBEsol and the LDA: 7 values are off by a mean 27%, 31% and 21%, or with signs −23%, −31% and −19% (mark 20%). That misses.", "1/ε of rutile, titanates and BaZrO₃ under 50 K, in r²SCAN+rVV10, PBEsol and the LDA: 6 values are off by a mean 32%, 49% and 31%, or with signs −27%, −49% and −2.7% (mark 20%). That misses.", "1/ε between undoped oxides or their axes, in r²SCAN+rVV10, PBEsol and the LDA: 20 changes are off by 23%, 24% and 26% of their mean size (mark 50%); the sign is right in 20, 20 and 20 of 20 (mark 80%). That passes. Scored again afterwards, with each polar cell's own permittivity: 20 changes are off by 24%, 26% and 26% of their mean size; the sign is right in 20, 19 and 20 of 20.", "1/ε with doping or alloying, in rutile, perovskites and MgO, where Al in rutile has only a sign, in r²SCAN+rVV10, PBEsol and the LDA: 7 changes are off by 132%, 122% and 136% of their mean size (mark 50%); the sign is right in 8, 5 and 7 of 10 (mark 80%). That misses. Scored again afterwards, with each polar cell's own permittivity: 7 changes are off by 62%, 72% and 63% of their mean size; the sign is right in 8, 6 and 7 of 10.", "Anatase's soft mode under strain, with no measurement on strained rutile, in r²SCAN+rVV10, PBEsol and the LDA: 3 changes are off by 113%, 121% and 62% of their mean size (mark 50%); the sign is right in 3, 3 and 3 of 3 (mark 100%). That misses.", "SrTiO₃'s permittivity between ±1 MV/cm at room temperature, from a fit that is probably extrapolated, and which of two directions in rutile a field lowers more, in r²SCAN+rVV10, PBEsol and the LDA: 1 value is off by 39%, 54% and 17%, or with signs 39%, 54% and 17% (mark 30%); the sign is right in 1, 1 and 1 of 1 (mark 100%). That misses.", "Undoped oxides' soft modes at room temperature, in r²SCAN+rVV10, PBEsol and the LDA: 11 values are off by a mean 17%, 27% and 15%, or with signs −14%, −27% and −9% (mark 15%). That misses.", "Lattice constants from rutile to RuO₂, IrO₂ and SnO₂, in r²SCAN+rVV10, PBEsol and the LDA: 6 changes are off by 10%, 17% and 16% of their mean size (mark 20%); the sign is right in 6, 6 and 6 of 6 (mark 100%). That passes.", "Undoped oxides' lattice constants at room temperature, in r²SCAN+rVV10, PBEsol and the LDA: 12 values are off by a mean 0.2%, 0.3% and 1.2%, or with signs −0.2%, −0.3% and −1.2% (mark 0.5%). That passes.", "Undoped oxides' optical permittivity, which for the first method is PBEsol's on its structure, in r²SCAN+rVV10, PBEsol and the LDA: 7 values are off by a mean 15%, 16% and 15%, or with signs 15%, 16% and 15% (mark 10%). That misses.", "Undoped oxides' gaps, mostly optical ones, in HSE06, the dielectric-dependent hybrid, r²SCAN+rVV10, PBEsol and the LDA: 18 values are off by a mean 8%, 6%, 29%, 42% and 40%, or with signs −2.6%, 3.0%, −29%, −42% and −40% (mark 10%); 11 changes are off by 38%, 20%, 38%, 48% and 43% of their mean size (mark 50%); the sign is right in 10, 11, 10, 9 and 10 of 11 (mark 80%). That passes.", "Undoped rutile TiO₂ is much too soft here. Its permittivity in r²SCAN+rVV10 is about 270 along a and 440 along c, against a measured 90 and 167 at room temperature, and 115 and 251 at 4 K (Samara and Peercy). So it probably turns polar too readily with strain or dopants. In PBEsol even the stress-free crystal distorts, by its vibration at (½, ½, ¼), which the real one doesn't.", "A ferroelectric cell's permittivity is that of one frozen domain. So a dopant or strain that makes it more polar can lower it here, and yet raise it at room temperature, by bringing the Curie point nearer. No such permittivity has a check against measurements.", "A finer k-mesh moved a soft mode's force constant by up to 0.1 eV/Å² in rutile, anatase and SrTiO₃, which is about 3% of a permittivity of 100, and 30% of one of 1,000. Equivalent axes can differ by as much. Four cases were repeated whole on finer meshes, which moved their gaps by under 1%.", "In the first 63 repeats in Quantum ESPRESSO, with other potentials, PBEsol's 1/ε differed by a median 3%. Soft crystals differed more: KTaO₃'s permittivity was about 330 here and 2,500 there, and BaO's 109 and 75.", "A doped cell is one arrangement, and not an average over them. So the arrangement, and the cell's shape, can decide the sign of a change, and of a trend with the share.", "The learned potential slightly favours polar forms. Of the first 135 cells that were searched again from another seed, two ended lower, by 1 and 4 meV per formula unit. "], "static_permittivity_normal_to_the_film": {"r²SCAN+rVV10": 30.7, "PBEsol": 28.8, "LDA": 34.8}, "static_permittivity_along_a_b_c": {"r²SCAN+rVV10": [29.4, 29.4, 67.2], "PBEsol": [29.2, 29.2, 77.8], "LDA": [31.3, 31.3, 67.0]}, "mean_static_permittivity": {"r²SCAN+rVV10": 42.0, "PBEsol": 45.4, "LDA": 43.2}, "principal_static_permittivities": {"r²SCAN+rVV10": [28.0, 30.2, 67.8], "PBEsol": [28.2, 29.4, 78.4], "LDA": [27.8, 34.5, 67.4]}, "optical_permittivity_along_a_b_c": {"PBEsol on the r²SCAN+rVV10 structure": [5.57, 5.57, 6.51], "PBEsol": [5.51, 5.51, 6.46], "LDA": [5.63, 5.63, 6.55]}, "normal to the film": {"static_permittivity's_numerical_range": {"r²SCAN+rVV10": [30.3, 31.1], "PBEsol": [28.5, 29.2], "LDA": [34.3, 35.4]}, "permittivity_between_fields_of_±1_MV_per_cm": {"r²SCAN+rVV10": 31.2, "PBEsol": 28.9, "LDA": 35.8}, "polarisation_gained_in_each_field_uC_per_cm2": {"r²SCAN+rVV10": [2.85, 2.5], "PBEsol": [2.58, 2.37], "LDA": [3.39, 2.77]}, "energy_stored_in_each_field_J_per_cm3": {"r²SCAN+rVV10": [1.47, 1.22], "PBEsol": [1.3, 1.17], "LDA": [1.78, 1.35]}}, "soft_mode_along_a_b_c_per_cm": {"r²SCAN+rVV10": [275, 275, 131], "PBEsol": [264, 264, 129], "LDA": [271, 271, 125]}, "its_share_of_the_ions'_permittivity": {"r²SCAN+rVV10": [0.15, 0.15, 0.22], "PBEsol": [0.17, 0.17, 0.42], "LDA": [0.11, 0.11, 0.13]}, "the_cell's_lowest_and_highest_optical_vibration_per_cm": {"PBEsol": [93, 851]}, "gap_eV": {"r²SCAN+rVV10": 2.57, "PBEsol": 2.17, "LDA": 2.14, "HSE06": 3.8, "dielectric-dependent hybrid": 3.78}, "dielectric-dependent_hybrid's_share_of_exact_exchange": 0.17, "space_group": {"r²SCAN+rVV10": "Cm, whose arrangement is itself polar", "PBEsol": "Cm, whose arrangement is itself polar", "LDA": "Cm, whose arrangement is itself polar"}, "a_b_c_A": {"r²SCAN+rVV10": [4.534, 4.534, 2.954], "PBEsol": [4.549, 4.549, 2.948], "LDA": [4.504, 4.504, 2.927]}, "angles_deg": {"r²SCAN+rVV10": [89.6, 89.6, 88.3], "PBEsol": [89.6, 89.6, 88.1], "LDA": [89.6, 89.6, 88.3]}, "volume_per_formula_unit_A3": {"r²SCAN+rVV10": 30.35, "PBEsol": 30.48, "LDA": 29.69}, "mean_polar_shift_of_Ti_along_a_b_c_A": {"r²SCAN+rVV10": [-0.038, -0.038, 0.042], "PBEsol": [-0.043, -0.043, 0.045], "LDA": [-0.033, -0.033, 0.041]}, "polarisation_of_the_ions'_shifts_by_formal_charges_uC_per_cm2": {"r²SCAN+rVV10": 12.4, "PBEsol": 13.7, "LDA": 11.5}, "as_a_film": {"normal_along_a_b_c": [0.71, 0.71, -0.01], "mean_stress_in_the_plane_GPa": {"r²SCAN+rVV10": 0.0, "PBEsol": 0.0, "LDA": 0.0}, "energy_over_the_stress-free_cell_meV_per_formula_unit": {"r²SCAN+rVV10": 0.0, "PBEsol": 0.0, "LDA": 0.0}}, "what_explains_them_in_r²SCAN+rVV10": {"by_element": {"Al": {"mean_bond_A": 1.873, "shortest_bond_A": 1.781, "coordination": 5.4, "largest_shift_A": 0.29, "mean_PBEsol_born_charge_along_a_b_c_e": [3.45, 3.45, 3.51]}, "Ti": {"mean_bond_A": 1.927, "shortest_bond_A": 1.75, "coordination": 5.4, "largest_shift_A": 0.44, "mean_PBEsol_born_charge_along_a_b_c_e": [5.19, 5.19, 6.38]}, "O": {"largest_shift_A": 0.28, "mean_PBEsol_born_charge_along_a_b_c_e": [-2.54, -2.54, -3.02]}}, "framework's_bonds": {"ideal": 45, "lost": 0, "new": 0}, "cations_on_the_sites_beside_each_anion_vacancy": ["Al Ti Ti"], "valence_edge": {"over_the_mean_potential_at_the_oxygen_cores_eV": 122.69, "elements'_shares": {"O": 0.98}}, "conduction_edge": {"over_the_mean_potential_at_the_oxygen_cores_eV": 125.25, "elements'_shares": {"Ti": 0.89, "O": 0.09}}}, "changes": {"from": "rutile TiO₂ with 2 Al for Ti and 1 O vacancy in 8 formula units, in the lowest arrangement found, stress-free", "1000 over the mean static permittivity": {"r²SCAN+rVV10": 0.0, "PBEsol": -0.1, "LDA": 0.0, "methods_agree_on_the_sign": "too close to tell"}, "the gap, in eV": {"r²SCAN+rVV10": 0.0, "PBEsol": 0.0, "LDA": 0.0, "HSE06": 0.0, "dielectric-dependent hybrid": 0.0, "methods_agree_on_the_sign": "too close to tell"}}, "r²SCAN+rVV10_structure": {"cell_A": [[4.601, 4.602, 0.034], [4.466, -4.466, 0.0], [-4.556, -0.09, -5.925]], "fractional_positions": {"Al": "0.3691 0.8675 0.7351; 0.8748 0.3955 0.7910", "Ti": "0.1054 0.6315 0.2630; 0.3232 0.2530 0.5059; 0.5830 0.1016 0.2031; 0.9818 0.9975 0.9949; 0.7376 0.7520 0.5040; 0.4699 0.4954 0.9908", "O": "0.3696 0.1731 0.7386; 0.3696 0.5655 0.7386; 0.0563 0.7527 0.5054; 0.4505 0.7524 0.5049; 0.1340 0.3209 0.2607; 0.1340 0.9398 0.2607; 0.1909 0.4987 0.9975; 0.8811 0.0817 0.7556; 0.8811 0.6739 0.7556; 0.6064 0.2557 0.5114; 0.6283 0.4251 0.2525; 0.2930 0.9895 0.9789; 0.6850 0.9934 0.9868; 0.6283 0.8274 0.2525; 0.8019 0.5062 0.0124"}}, "run_times": ["a search with the learned potential PET-MAD, 2 runs (23 atoms): 72 to 105 s each on 16 vCPUs (AMD EPYC, Intel Xeon).", "a search with the learned potential PET-MAD (23 atoms): 110 s on 32 vCPUs (Intel Xeon).", "PBEsol relaxation in VASP, 10 runs (23 atoms): 114 to 295 s each on 16 vCPUs (AMD EPYC, Intel Xeon).", "PBEsol forces on displaced atoms in VASP, 12 runs (23 atoms): 675 to 1,681 s each on 16 vCPUs (AMD EPYC, Intel Xeon).", "r²SCAN+rVV10 relaxation in VASP, 2 runs (23 atoms): 896 to 969 s each on 16 vCPUs (AMD EPYC).", "PBEsol permittivity and Born charges by perturbation theory in VASP, 3 runs (23 atoms): 727 to 1,410 s each on 16 vCPUs (AMD EPYC, Intel Xeon).", "r²SCAN+rVV10 forces on displaced atoms in VASP, 10 runs (23 atoms): 401 to 979 s each on 16 vCPUs (AMD EPYC, Intel Xeon).", "r²SCAN+rVV10 relaxation under constant forces in VASP, 2 runs (23 atoms): 948 to 952 s each on 16 vCPUs (AMD EPYC, Intel Xeon).", "r²SCAN+rVV10 levels on a fine mesh in VASP (23 atoms): 563 s on 16 vCPUs (AMD EPYC).", "PBEsol relaxation under constant forces in VASP, 2 runs (23 atoms): 166 to 249 s each on 16 vCPUs (AMD EPYC).", "PBEsol levels on a fine mesh in VASP, 3 runs (23 atoms): 267 to 352 s each on 16 vCPUs (AMD EPYC, Intel Xeon).", "LDA relaxation in VASP, 2 runs (23 atoms): 231 to 368 s each on 16 vCPUs (Intel Xeon).", "LDA forces on displaced atoms in VASP, 4 runs (23 atoms): 117 to 824 s each on 16 vCPUs (AMD EPYC, Intel Xeon).", "LDA permittivity and Born charges by perturbation theory in VASP (23 atoms): 606 s on 16 vCPUs (AMD EPYC).", "LDA relaxation under constant forces in VASP, 2 runs (23 atoms): 147 to 232 s each on 16 vCPUs (AMD EPYC, Intel Xeon).", "LDA levels on a fine mesh in VASP (23 atoms): 140 s on 16 vCPUs (Intel Xeon).", "HSE06 single point in VASP, 2 runs (23 atoms): 455 to 628 s each on 32 vCPUs (AMD EPYC).", "dielectric-dependent hybrid single point in VASP (23 atoms): 451 s on 32 vCPUs (AMD EPYC)."]}